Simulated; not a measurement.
{"property": "capture of carriers at a defect's level", "host": "4H-SiC", "formula": "SiC", "space_group": "P6_3mc", "defect": "Ga on a site of Si next to an interstitial H", "symbol": "Ga_Si–H_i", "level": "(-1/-2)", "lies_on": "the quasi-cubic site of Si", "series": ["Capture at the levels of Ga_Si–H_i in 4H-SiC", "Capture at the (-1/-2) level of Ga_Si in 4H-SiC, alone and with a neighbouring defect", "Capture at the (-1/-2) level of H_i in 4H-SiC, alone and with a neighbouring defect"], "method": "Every value is calculated by DFT, and not measured, in our plane-wave PAW DFT code. Each is under its method's name: the screened hybrid HSE06; DD-r²SCAN, which is r²SCAN with a share of 1/ε∞ = 0.151 of unscreened exact exchange; the middle-range hybrid HISS; or plain r²SCAN, whose gap is too narrow. The cell has 160 sites, on r²SCAN's lattice, with a shifted 2×2×2 k-mesh and smooth cutoffs centred on 480 eV (HSE06 and HISS) and 510 eV (DD-r²SCAN and r²SCAN). Each charge's start came from a search of many sites, shapes and spins in r²SCAN and HSE06, on an earlier build. HSE06 relaxed those starts. To find two states that a downhill path joins, one charge's structure is then given the other charge and relaxed. Each method relaxed both states at those spins, and followed each along the line through the minima, with closed shells kept unpolarised. Lower electronic states were searched for at both minima's structures, and not at the other points. The points take a looser SCF tolerance than the default, which moved a test's energy by under 0.2 meV. Where the carrier leaves its orbital on the defect, the difference of the two curves is extended as a straight line. Levels have Kumagai and Oba's correction (Phys. Rev. B 89, 195205), and count from that method's own band edges. The ions beyond the cell are added, as a second vibration that a point charge displaces, to the relaxation energies, Huang–Rhys factors, light, barriers and cross-sections. Cross-sections follow Alkauskas, Yan and Van de Walle (Phys. Rev. B 90, 075202), on each method's anharmonic curves. All take HSE06's electron–phonon coupling with the bands within 26 meV of the edge, uncorrected for the cell's charge, and a point charge's Sommerfeld factor at HSE06's harmonic mean mass. That analysis is by our own code. There is no spin–orbit coupling, dispersion term, vibrational entropy or narrowing of the gap by vibrations.", "lab_check": {"result": "This kind missed most of the marks that were set before it was compared with measurements. Only its levels passed. The figures are HSE06's, mostly for Si, Ge and GaN, and no gate oxide or silicon nitride was checked.", "levels": "Passed in HSE06 and DD-r²SCAN, and missed in the other two. 55 of 57 were found, and missed by 0.13 eV on average (10% of the gap), and by up to 0.67. DD-r²SCAN's missed by 0.13, HISS's by 0.18 and r²SCAN's by 0.28. Differences within a host missed by 0.14 eV, which is 90% of their mean size, though those over 0.2 eV had the right sign in 93% of pairs. The only three in oxides (Ga₂O₃ and ZnO) were all about 0.4 eV too shallow (34 to 71% of their depth). HSE06's gaps of GaN and AlN are 8% too narrow, and the other hybrids' 5 to 16% too wide. Oxides' gaps may be further off.", "relaxation_energies": "Missed. 20 were too large by 0.17 eV on average (53% of the measured mean), as an offset and not a factor, and the other hybrids' were larger still. In GaN about 0.07 eV of that comes from how the measured ones are defined. Changes within a host were good to 28%, and those over 0.1 eV had the right sign in 96% of pairs. Ten phonon energies were 37% too low, largely as they leave out the ions beyond the cell.", "light": "Missed. All 16 energies were too low, by 0.45 eV on average (17%; DD-r²SCAN's missed by 12% and HISS's by 11%) and by up to 1.3 in ZnO, though changes over 0.2 eV within a host all had the right sign. Ten widths in GaN were within 11% on average, but their order was unreliable.", "cross_sections": "Missed badly. 30 of 44 got a value. The 16 that release under three times their relaxation energy were off by a median factor of 10, and by up to 10⁵. The other 14 were off by a median factor of about 6,000, and by up to 10¹⁰ or more, nearly all too low, as were all 7 at attractive centres.", "barriers": "Missed. The cross-sections' own had a value for only 11, which missed by 0.02 eV on average, or as much as their size. Of the 16 classical barriers on the curves, 8 were under 0.1 eV, and the rest were 0.12 to 2.3 eV. So a high barrier or a small cross-section here doesn't show that the real capture is slow."}, "known_error": "A random sample, of 69 levels of 25 defects, was repeated in HSE06 in a cell about twice as large, at one k-point. In gaps over 2 eV the levels moved by 0.3% of the gap on average, the relaxation energies by 1.5% of their mean and the barriers by 5% of theirs. In narrower gaps those were 1.3%, 7% and 27%, the last mostly in a few cases. Cross-sections typically moved under twofold, but at worst by over 10⁵ (in Ge). By the later, fuller set of those repeats, about one in nine distances between the minima, and one in seven Huang–Rhys factors, moved by 10% or more. Searching 26 crossings in all coordinates changed their barriers by about 20% of their mean, and lowered 5 by over 0.1 eV. In a small cell, VASP's HSE06 repeated 172 sums of the two relaxation energies to 0.3% of their mean in the wider gaps, and to 0.5% in the narrower. In one more it ended in another electronic state, and was 55% higher. A barrier that rests on an extended curve is rough. Searching 61 defects again, with three times the random moves, found a lower state at 7 of their 183 stable charges (4%).", "definitions": "Q is the mass-weighted distance along the straight line from the higher charge's minimum (x = 0) to the lower's (x = 1). A charge's relaxation energy is its energy at the other's structure above its own minimum. Its phonon energy is from the cell's curvature along Q about that minimum, and its Huang–Rhys factor counts the phonons in its relaxation. A barrier on the curves is the least classical energy at which the two states meet, with the carrier at its band's edge. Tunnelling or a crossing off the line can make a real activation energy far lower, and a repulsive centre's field adds to it. Marcus's is (released − λ)²/4λ, for the mean relaxation energy λ, where the two are within twofold. A capture is inverted if it releases more than the final charge's relaxation energy. Light's energies are vertical ones, between the level and that band's edge. They're given where they lie in the gap and both charges keep the carrier on the defect, and don't show that it glows. A width is at half height, for a Gaussian. It takes one vibration along the line for all those in the cell, and so is narrower than they would give wherever soft and stiff ones both take part. A cross-section is for direct capture by many phonons alone, into one final structure, and is the coefficient over √(3kT/m), with the density-of-states mass. It leaves out capture through excited or hydrogen-like states, other vibrations, Auger capture and light, so a real one can be far larger. The carrier is taken to be in its band, though many oxides trap holes by themselves. A host's atom between the sites, with an empty site beside it, has sometimes just swung aside by about 1 Å, with its bonds whole. A small v is a vacancy.", "notes_with_values_in_HSE06_unless_they_name_another_method": ["Some of these results are doubtful; see the notes after them."], "band_gap_eV": {"HSE06": 3.14, "DD-r²SCAN": 3.5, "HISS": 3.68, "r²SCAN": 2.61}, "level_above_valence_band_eV": {"HSE06": 1.63, "DD-r²SCAN": 1.75, "HISS": 1.91, "r²SCAN": 1.23}, "distance_between_the_minima_u½Å": {"HSE06": 1.11, "DD-r²SCAN": 1.14, "HISS": 1.17, "r²SCAN": 1.07}, "longest_move_of_an_atom_Å": {"HSE06": 0.24, "DD-r²SCAN": 0.22, "HISS": 0.25, "r²SCAN": 0.19}, "part_of_each_relaxation_energy_from_ions_beyond_the_cell_eV": 0.09, "states": [{"charge": -1, "net_spin_μB": 1, "structure_in_HSE06": "One Ga lies on a 4-fold site of Si, with 4 C at 1.99 to 2.01 Å and 1 H at 2.42 Å. One H lies between the sites, with 3 Si at 1.94 to 2.00 Å and 4 C at 2.08 to 2.30 Å. Those two atoms are 2.42 Å apart.", "relaxation_energy_eV": {"HSE06": 0.67, "DD-r²SCAN": 0.68, "HISS": 0.78, "r²SCAN": 0.57}, "phonon_energy_meV": {"HSE06": 64, "DD-r²SCAN": 63, "HISS": 66, "r²SCAN": 60}, "Huang_Rhys_factor": {"HSE06": 9.9, "DD-r²SCAN": 10.0, "HISS": 11.0, "r²SCAN": 8.8}}, {"charge": -2, "net_spin_μB": 0, "structure_in_HSE06": "One Ga lies on a 4-fold site of Si, with 4 C at 2.00 to 2.01 Å. One H lies between the sites, with 3 Si at 1.74 to 1.78 Å. Those two atoms are 2.61 Å apart.", "relaxation_energy_eV": {"HSE06": 0.79, "DD-r²SCAN": 0.82, "HISS": 0.92, "r²SCAN": 0.69}, "phonon_energy_meV": {"HSE06": 74, "DD-r²SCAN": 73, "HISS": 76, "r²SCAN": 70}, "Huang_Rhys_factor": {"HSE06": 10.0, "DD-r²SCAN": 11.0, "HISS": 12.0, "r²SCAN": 9.3}}], "electron_capture": {"reaction": "Ga_Si–H_i(-1) + e⁻ → Ga_Si–H_i(-2)", "centre": "repulsive", "energy_released_eV": {"HSE06": 1.51, "DD-r²SCAN": 1.75, "HISS": 1.77, "r²SCAN": 1.37}, "Marcus's_barrier_eV": {"HSE06": 0.21, "DD-r²SCAN": 0.34, "HISS": 0.25, "r²SCAN": 0.22}, "emitted_light_eV": {"HSE06": 0.71, "DD-r²SCAN": 0.94, "HISS": 0.85, "r²SCAN": 0.69}, "its_width_at_0_K_eV": {"HSE06": 0.57, "DD-r²SCAN": 0.57, "HISS": 0.61, "r²SCAN": 0.52}, "absorbed_light_that_frees_the_carrier_eV": {"HSE06": 2.17, "DD-r²SCAN": 2.43, "HISS": 2.55, "r²SCAN": 1.94}, "direct_multiphonon_cross_section_at_300_K_cm²": {"HSE06": 5.2e-18, "DD-r²SCAN": 7.6e-19, "HISS": 2.7e-18, "r²SCAN": 4.6e-18}, "its_range_among_the_hybrids_in_decades": 0.8, "in_HSE06": {"coupling_eV_per_u½Å": 0.064, "coupling_taken_at": "Ga_Si–H_i(-2)", "Sommerfeld_factor_at_300_K": 0.014, "coefficient_at_300_K_cm³_per_s": 1e-10, "cross_section_cm²": {"150 K": 1.1e-18, "450 K": 1.3e-17}, "its_activation_energy_near_300_K_eV": 0.06}}, "hole_capture": {"reaction": "Ga_Si–H_i(-2) + h⁺ → Ga_Si–H_i(-1)", "centre": "attractive", "energy_released_eV": {"HSE06": 1.63, "DD-r²SCAN": 1.75, "HISS": 1.91, "r²SCAN": 1.23}, "barrier_rests_on_an_extended_curve_in": "HSE06, DD-r²SCAN, HISS and r²SCAN", "Marcus's_barrier_eV": {"HSE06": 0.28, "DD-r²SCAN": 0.34, "HISS": 0.33, "r²SCAN": 0.15}, "emitted_light_eV": {"HSE06": 0.97, "DD-r²SCAN": 1.07, "HISS": 1.13, "r²SCAN": 0.66}, "its_width_at_0_K_eV": {"HSE06": 0.48, "DD-r²SCAN": 0.48, "HISS": 0.52, "r²SCAN": 0.43}, "absorbed_light_that_frees_the_carrier_eV": {"HSE06": 2.43, "DD-r²SCAN": 2.57, "HISS": 2.83, "r²SCAN": 1.92}, "doubts_on_the_cross_section": "An attractive centre often captures much faster through its hydrogen-like states.", "direct_multiphonon_cross_section_at_300_K_cm²": {"HSE06": 1.1e-17, "DD-r²SCAN": 2.3e-18, "HISS": 2.9e-18, "r²SCAN": 3.4e-16}, "its_range_among_the_hybrids_in_decades": 0.7, "in_HSE06": {"coupling_eV_per_u½Å": 0.012, "coupling_taken_at": "Ga_Si–H_i(-1)", "Sommerfeld_factor_at_300_K": 27.0, "coefficient_at_300_K_cm³_per_s": 9.8e-11, "cross_section_cm²": {"150 K": 1.6e-17, "450 K": 1.2e-17}, "its_activation_energy_near_300_K_eV": 0.0}}, "agreement_between_methods": {"the_level_lies": {"in the gap's upper half": "HSE06 and HISS", "in the gap's lower half": "DD-r²SCAN and r²SCAN"}, "the_lower_barrier_on_the_curves_is": {"the electron's": "HSE06, DD-r²SCAN, HISS and r²SCAN"}, "the_electron's_capture_is": {"inverted": "HSE06, DD-r²SCAN, HISS and r²SCAN"}, "the_hole's_capture_is": {"inverted": "HSE06, DD-r²SCAN, HISS and r²SCAN"}, "range_of_λ_among_the_hybrids_as_percent_of_its_mean": 16}, "atoms_in_HSE06": {"orbital_that_takes_the_carrier": "By Löwdin's projections at x = 0.5 and one k-point, which can make like atoms differ, it has 39% on H1 (mostly s), and 4% on the half of the atoms that is furthest from the defect.", "bonds_and_near_distances_that_change_most_Å_from_-1_to_-2": ["Si3–H1 1.995 → 1.742", "Si3–C11 1.899 → 1.977", "Si2–C10 1.900 → 1.969", "Si1–C9 1.900 → 1.968", "Si5–C8 1.878 → 1.852", "Si4–C7 1.879 → 1.853"], "columns": "atom | place at x = 0, in Å from the defect's middle | move to x = 1, in Å | moments at x = 0 and 1, in μB | Bader charges likewise", "nearest_atoms": ["H1 | 0.75 -0.43 -0.85 | 0.05 -0.03 -0.23 | 0.28 0.00 | -0.13 -0.72", "Ga1 | -0.75 0.43 0.85 | 0.01 -0.01 -0.01 | 0.02 0.00 | 1.35 1.34", "Si1 | 0.81 1.31 -1.70 | 0.00 -0.09 0.03 | 0.06 0.00 | 2.84 2.85", "Si2 | -0.73 -1.35 -1.70 | 0.08 0.05 0.03 | 0.06 0.00 | 2.84 2.86", "C1 | -0.74 0.43 2.84 | 0.00 0.00 0.00 | 0.00 0.00 | -2.66 -2.67", "C2 | -2.38 1.37 0.16 | 0.00 0.00 -0.01 | 0.01 0.00 | -2.65 -2.66", "Si3 | 2.31 -1.34 -1.70 | -0.09 0.05 0.03 | 0.06 0.00 | 2.83 2.85", "C3 | -0.75 -1.46 0.17 | -0.01 -0.01 0.02 | 0.05 0.00 | -2.62 -2.64", "C4 | 0.89 1.38 0.17 | 0.00 0.01 0.02 | 0.05 0.00 | -2.62 -2.64", "C5 | 2.34 -1.35 0.21 | 0.01 -0.01 0.02 | 0.04 0.00 | -2.83 -2.84", "C6 | -0.76 0.44 -2.34 | -0.03 0.02 -0.03 | 0.04 0.00 | -2.83 -2.85", "C7 | 2.35 0.44 -2.35 | 0.04 0.02 -0.03 | 0.03 0.00 | -2.85 -2.87", "C8 | 0.80 -2.26 -2.35 | 0.00 -0.04 -0.03 | 0.03 0.00 | -2.85 -2.87", "Si4 | 3.88 1.32 -1.69 | 0.01 0.00 -0.01 | 0.01 0.00 | 2.85 2.86", "Si5 | 0.80 -4.02 -1.70 | 0.00 -0.01 -0.01 | 0.01 0.00 | 2.85 2.86", "C9 | 0.80 3.10 -2.34 | 0.00 -0.03 0.01 | 0.01 0.00 | -2.86 -2.85", "C10 | -2.29 -2.24 -2.34 | 0.02 0.01 0.01 | 0.01 0.00 | -2.86 -2.85", "C11 | 3.87 -2.23 -2.32 | -0.03 0.01 0.01 | 0.01 0.00 | -2.86 -2.84"]}, "curves_in_HSE06": {"columns": "x | Q in u½Å | the cell's energy in eV above its own minimum, of Ga_Si–H_i(-1) | of Ga_Si–H_i(-2). Brackets mark a point that the curve leaves out, as one charge's electrons are changing their state there or before it, and a dash one that wasn't obtained.", "points": ["-2.08 | -2.31 | 2.595 | (5.012)", "-1.53 | -1.69 | 1.399 | 3.643", "-1.00 | -1.11 | 0.601 | 2.466", "-0.49 | -0.54 | 0.142 | 1.466", "0.00 | 0.00 | 0.000 | 0.706", "0.25 | 0.28 | 0.037 | 0.409", "0.50 | 0.55 | 0.147 | 0.187", "0.75 | 0.83 | 0.328 | 0.048", "1.00 | 1.11 | 0.580 | 0.000", "1.43 | 1.58 | 1.171 | 0.152", "1.84 | 2.04 | (1.744) | 0.614", "2.26 | 2.50 | – | 1.411", "2.69 | 2.97 | – | 2.608"]}, "host_crystal": {"primitive_cell_Å": ["3.0779 0.0000 0.0000", "-1.5390 2.6655 0.0000", "0.0000 0.0000 10.0772"], "supercell_matrix": [[0, 4, 0], [2, -1, -1], [-5, -2, 0]], "nearest_image_Å": 12.3, "means_over_directions_in_r²SCAN": {"optical_permittivity": 6.64, "static_permittivity": 10.0, "mean_longitudinal_optical_phonon_meV": 121}, "masses_of_one_band_and_valley_in_HSE06": {"electron": {"density_of_states": 0.35, "harmonic_mean": 0.34}, "hole": {"density_of_states": 1.6, "harmonic_mean": 0.68}}}, "notes_on_the_results": {"notes_with_values_in_HSE06_unless_they_name_another_method": ["Ga_Si–H_i(-1) is never the lowest charge (a negative U), by at least 0.96 eV: 0 and -2 are equal at 2.59 eV from the valence band's edge, though their lowest states and its own aren't all on one kind of site.", "In the search for starts this pair at -2 lay above its separated parts at every Fermi level, so there it isn't bound, and would last only while they can't move."]}, "run_times": ["HSE06 relaxation and search for lower electronic states in our DFT code, 3 runs (161 atoms): 24 to 26 s each on one H100.", "HSE06 in our DFT code: both charges' relaxations, the points of both curves, and the searches for lower electronic states (161 atoms): 194 s on one H100.", "HSE06 relaxation of the perfect supercell, and band edges in the primitive cell, in our DFT code (160 atoms): 14 s on one H200.", "HSE06 electron–phonon couplings with the band edges in our DFT code (161 atoms): 141 s on one H100.", "DD-r²SCAN in our DFT code: both charges' relaxations, the points of both curves, and the searches for lower electronic states (161 atoms): 246 s on one H100.", "DD-r²SCAN relaxation of the perfect supercell, and band edges in the primitive cell, in our DFT code (160 atoms): 15 s on one H200.", "HISS in our DFT code: both charges' relaxations, the points of both curves, and the searches for lower electronic states (161 atoms): 259 s on one H100.", "HISS relaxation of the perfect supercell, and band edges in the primitive cell, in our DFT code (160 atoms): 38 s on one H200.", "r²SCAN in our DFT code: both charges' relaxations, the points of both curves, and the searches for lower electronic states (161 atoms): 2,509 s on 32 vCPUs (Intel Xeon).", "r²SCAN relaxation of the perfect supercell, and band edges in the primitive cell, in our DFT code (160 atoms): 17 s on 32 vCPUs (AMD EPYC)."]}